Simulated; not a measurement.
{"formula": "Sc2V3Si4", "space_group": "P2_1/c", "property": "electric field gradients and quadrupole couplings", "method": {"name": "r²SCAN", "program": "dft", "known_error": "In our tests on 74 crystals, none a known magnet or with a U, 83 quadrupole couplings lay typically 10% from the measured ones, but small ones can be far off, and in four salts with nearly degenerate d orbitals Fe's Mössbauer splittings were mostly 1.6 to 3 times too large."}, "notes": ["The gradients are for atoms at rest. Vzz is the tensor's principal value of largest size. A coupling is the size of eQVzz/h, for the isotope's tabulated quadrupole moment Q (Stone, IAEA, INDC(NDS)-0833, 2021). A site's number counts its element's sites in the structure's order.", "The gradients are those of the magnetic state, whose order, uneven filling of the orbitals or slight distortion can give a site a gradient or an asymmetry that the structure's symmetry forbids. Where it makes a site's atoms differ, the largest is given. An NQR line leaves out the hyperfine field of that order, which would split it."], "caution": "Some of these results are doubtful; see the notes after them.", "structure": {"cell": {"a": 6.608, "b": 6.601, "c": 6.487, "beta": 109.39}, "sites": [["Sc", "4e", 0.3123, 0.1688, 0.4396], ["V", "2a", 0, 0, 0], ["V", "4e", 0.2438, 0.6752, 0.2529], ["Si", "4e", 0.0058, 0.1285, 0.6311], ["Si", "4e", 0.4167, 0.5386, 0.6362]], "relaxed_in": "r²SCAN", "starting_structure": "a calculated one from the Alexandria database"}, "values": {"sites": {"Sc": {"Vzz_1e21_V_per_m2": -1.24, "asymmetry": 0.74, "isotope": "45Sc", "quadrupole_coupling_size_MHz": 6.59, "highest_NQR_line_MHz": 1.33}, "V1": {"Vzz_1e21_V_per_m2": 1.5, "asymmetry": 0.37, "Vzz_axis": "at 79° to its shortest bond (to Si)", "isotope": "51V", "quadrupole_coupling_size_MHz": 1.89, "highest_NQR_line_MHz": 0.399}, "V2": {"Vzz_1e21_V_per_m2": 1.6, "asymmetry": 0.66, "Vzz_axis": "at 47° to its shortest bond (to Si)", "isotope": "51V", "quadrupole_coupling_size_MHz": 2.01, "highest_NQR_line_MHz": 0.411}, "Si1": {"Vzz_1e21_V_per_m2": 2.03, "asymmetry": 0.58}, "Si2": {"Vzz_1e21_V_per_m2": -1.94, "asymmetry": 0.68}}}, "ground_state": {"method": "r²SCAN", "program": "dft", "energy_above_hull_meV_per_atom": 0, "magnetic_order": "antiferromagnetic"}, "notes_on_the_results": {"notes": ["By Löwdin's projections, V1's d orbitals hold 4.00 electrons, and dxy + dx²−y² − (dxz + dyz)/2 − dz² is −0.02, with z along the axis of Vzz; V2's d orbitals hold 4.11 electrons, and dxy + dx²−y² − (dxz + dyz)/2 − dz² is +0.04, with z along the axis of Vzz. These counts move charge from anions to cations, so they compare only between sites with like neighbours, and to about 0.03 electron. A positive imbalance makes Vzz more positive, but uneven p orbitals, which aren't counted, often outweigh it.", "At Sc, Si1 and Si2, a coarser mesh of k-points may change the gradient by up to a quarter, or by 0.04 × 10²¹ V/m² where it is small.", "The remaining notes are on the crystal's structure and ground state.", "DFT often gives a metal weak moments that the real one lacks, so this one's may not be real."]}, "run_times": {"this_property": ["r²SCAN single point with electric field gradients, 2 runs (36 atoms, spin-polarised): 77 s (112 k-points) and 2.1 min (192 k-points) on 16 vCPUs (AMD EPYC).", "r²SCAN single point (36 atoms, 192 k-points, spin-polarised): 1.8 min on 16 vCPUs (AMD EPYC).", "Together these used 83 vCPU-minutes."]}}